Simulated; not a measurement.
{"formula": "Pb2O3", "space_group": "P2_1/c", "property": "the gap and the moments in a hybrid functional", "method": {"name": "a hybrid functional, starting from the crystal as relaxed in r²SCAN", "program": "dft", "settings": {"hybrid": "r2SCANh"}, "run_in": "r²SCANh", "as_run": ["The DFT code calculated the crystal as relaxed in r²SCAN, with no atom moved, in r²SCANh, which has 10% exact exchange at every range, with the rest of exchange and correlation from r²SCAN."], "in_general": "Bands and any moments are made self-consistent in the hybrid from the ground state's magnetic order, with atoms held and without spin–orbit coupling. The less a crystal screens, the more exact exchange it needs. In our tests against 125 nonmagnetic solids' measured gaps, HSE06 was mostly nearer where PBE0 gave under 5 eV, which averaged 0.5 too wide. PBE0 was nearer above. Beyond 6.5 eV both fell short. The DFT code gives the levels and the moments, and our own scripts find the band edges among them.", "caveats": ["Spin–orbit coupling, which is left out, may narrow this gap. In our tests on 186 insulators with lead, pooled over methods from PBE and r²SCAN to hybrids and G₀W₀, it took 0.3 eV off the gap in the median, and up to 1.4."]}, "notes": ["The DFT code calculated the crystal as relaxed in r²SCAN, with no atom moved, in r²SCANh, which has 10% exact exchange at every range, with the rest of exchange and correlation from r²SCAN."], "values": {"band_gap_by_r²SCANh_in_eV": 1.98}, "structure": {"cell": {"a": 7.601, "b": 5.673, "c": 7.879, "beta": 113.02}, "sites": [["Pb", "4e", 0.0871, 0.2457, 0.1165], ["Pb", "4e", 0.3876, 0.7423, 0.8499], ["O", "4e", 0.0629, 0.0697, 0.3584], ["O", "4e", 0.1907, 0.5899, 0.551], ["O", "4e", 0.3677, 0.1272, 0.7621]], "relaxed_in": "r²SCAN", "starting_structure": "a calculated one from the Materials Project"}, "notes_on_the_results": {"notes": ["Band gap (r²SCANh): 1.98 eV, indirect, from a point near k = (0, 0.2, 0) to the zone-boundary point k = (0.5, 0, 0). The least direct gap is 2.13 eV, at the zone-boundary point k = (0.5, 0, 0). Spin–orbit coupling, which is left out, may narrow this gap. In our tests on 186 insulators with lead, pooled over methods from PBE and r²SCAN to hybrids and G₀W₀, it took 0.3 eV off the gap in the median, and up to 1.4. r²SCAN's own gap is 1.41 eV, and its least direct gap is 1.53 eV. Here k is in the reciprocal axes of the conventional cell."]}, "run_times": {"this_calculation": ["r²SCANh single point with band energies (20 atoms, 75 k-points, bands at 8 k-points): 82 s on 16 vCPUs (AMD EPYC)."]}}